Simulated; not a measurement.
{"formula": "AcFe2PaO8", "space_group": "I-4m2", "property": "altermagnetism and spin splitting", "method": {"name": "r²SCAN+U (U = 2.5 eV on Fe)", "program": "dft", "known_error": "Its classing of a given order agreed with a second analysis for all 137 antiferromagnets in our tests, so it is as sure as the calculated order and structure."}, "notes": ["These values belong to the calculated collinear order, which may well not be the real one, and another order would have others.", "The values leave out spin–orbit coupling.", "The remaining notes are on the crystal's structure and ground state.", "Few compounds of Pa have been made, so a missing competing phase is likelier than usual.", "In our tests on oxides, the gap in r²SCAN with a U missed measured ones by 0.5 eV on average, and was about as often too wide as too narrow.", "With spin–orbit coupling a gap in r²SCAN+U is usually too narrow, so it needn't be nearer the real one than the gap without.", "r²SCAN+U can choose the wrong magnetic order, or give one to a crystal that really has none."], "structure": {"cell": {"a": 7.25, "c": 6.691}, "sites": [["Fe", "2a", 0, 0, 0], ["Fe", "2c", 0, 0.5, 0.25], ["Ac", "2b", 0, 0, 0.5], ["Pa", "2d", 0, 0.5, 0.75], ["O", "8i", 0.2039, 0, 0.1792], ["O", "8i", 0.3341, 0, 0.5695]], "relaxed_in": "r²SCAN+U (U = 2.5 eV on Fe)", "starting_structure": "a calculated one from the Alexandria database"}, "values": {"is_altermagnet": false, "largest_spin_moment_within_a_sphere_μB": 3.79}, "ground_state": {"method": "r²SCAN+U", "program": "dft", "energy_above_hull_meV_per_atom": 183, "magnetic_order": "antiferromagnetic"}, "notes_on_the_results": {"notes": ["In the calculated order, spins are opposed in 3/4 of the Fe1–Fe2 pairs at 3.99 Å. An element's sites are numbered as they come in the structure. The real crystal's pattern can be another.", "It isn't an altermagnet, since a translation takes one spin's atoms to the other's, which makes the two spins' bands the same at every k-point. None of the orders that were searched is one."]}}